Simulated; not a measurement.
{"formula": "YRuIrB2", "space_group": "I-4m2", "property": "orbital make-up of the electronic states", "method": {"name": "r²SCAN, with Löwdin's projections of the states", "program": "our DFT code", "known_error": "In our tests on 61 crystals, our DFT code and VASP agreed within 0.05 eV on a centre and 1 point on a share nine times in ten, but another choice of orbitals often changes a share by 10 to 60% of itself, and typically moves a centre by 0.1 eV, or by 0.3 for an early metal's d and 0.7 for a metal's p."}, "notes": ["Our DFT code projects the states on free atoms' orbitals, made orthogonal by Löwdin's method, and our own script averages over energy, so counts and shares are approximate.", "A shell's centre is the mean energy of the middle 80% of its filled states, over all its element's atoms, and its marks are the means around their 10% and 90% points. Its count includes its share of the bonds, so a formally empty shell has one too.", "Energies are from the Fermi level, and states are counted down to −12 eV, or −17 for Y 4d and B 2p. A shell may have gaps between its marks, so its centre is a mean and needn't be a level. Weight in a distant band can pull a mark far out, and the centre too.", "Densities of states are of both spins, and are converged to about 5%, except beside narrow peaks and in dips. Those at the Fermi level are averaged over about 0.1 eV, so beside a steep edge they take in its tail.", "The rest of the states lies in shells that aren't named, such as most elements' outer s, or in no orbital, as between the atoms. Most metals' empty p shells aren't projected on, so their neighbours' counts and shares take in part of that weight.", "The d shell of Y is wide enough to take in part of the neighbours' states, so its weight in the filled states and at the Fermi level can be too high.", "These states are calculated without spin–orbit coupling, which would split Ir 5d."], "values": {"filled_shells": {"Y 4d": {"electrons_per_atom": 1.8, "centre_eV": -2.93, "lower_mark_eV": -7.5, "upper_mark_eV": -0.5}, "Ru 4d": {"electrons_per_atom": 7.3, "centre_eV": -3.03, "lower_mark_eV": -6.5, "upper_mark_eV": -0.9}, "Ir 5d": {"electrons_per_atom": 7.8, "centre_eV": -3.89, "lower_mark_eV": -6.8, "upper_mark_eV": -1.2}, "B 2p": {"electrons_per_atom": 2.4, "centre_eV": -3.93, "lower_mark_eV": -6.4, "upper_mark_eV": -1.2}}, "states_at_the_fermi_level_per_eV_per_atom": 0.18, "mean_states_per_eV_per_atom_in_ranges_from_the_fermi_level": {"−1.5 to 0 eV": 0.53, "−0.3 to 0 eV": 0.26, "0 to 0.3 eV": 0.22, "0 to 1.5 eV": 0.29}, "shares_at_the_fermi_level_percent": {"Y 4d": 30, "B 2p": 24, "Ru 4d": 22, "Ir 5d": 16, "the rest": 8}, "states_at_the_fermi_level_per_eV_per_atom_of_its_element": {"Y 4d": 0.28, "Ru 4d": 0.21, "Ir 5d": 0.14, "B 2p": 0.11}}, "structure": {"cell": {"a": 3.909, "c": 9.408}, "sites": [["Y", "2a", 0, 0, 0], ["Ru", "2c", 0, 0.5, 0.25], ["Ir", "2d", 0, 0.5, 0.75], ["B", "4e", 0, 0, 0.3376]], "relaxed_in": "r²SCAN", "starting_structure": "a calculated one from the Alexandria database"}, "ground_state": {"method": "r²SCAN", "program": "our DFT code", "energy_above_hull_meV_per_atom": 61, "magnetic_order": "none"}, "notes_on_the_results": {"notes": ["Within 1.5 eV of the Fermi level the density of states, per eV and atom and averaged over about 0.1 eV, is highest (0.77) at −0.75 eV. Within 1.5 eV of the Fermi level it is lowest (0.15) at +0.05 eV.", "The remaining notes are on the crystal's structure and ground state.", "The crystal lies 61 meV per atom above another structure of this formula, one from our own calculations in space group F222."]}, "run_times": {"this_property": ["Our DFT code, r²SCAN single point with density of states (5 atoms, 10×10×10 k-mesh, 18×18×18 k-mesh for the density of states): 33 s on 4 vCPUs (AMD EPYC)."]}}